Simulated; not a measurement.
{"formula": "MgTiO3", "space_group": "R-3", "property": "the elastic constants, and the bulk, shear and Young's moduli", "method": {"name": "small strains, starting from the crystal as relaxed in r²SCAN", "program": "our DFT code", "run_in": "r²SCAN", "as_run": ["Our DFT code strained the relaxed crystal, in r²SCAN."], "in_general": "The cell is strained slightly along each independent direction, its atoms are relaxed, and the elastic constants are read from the stresses, in the ground state's own method and magnetic order. The moduli are Hill's means for a dense polycrystal at 0 K. They say how a perfect crystal gives at first, and nothing of when it yields or breaks. Our DFT code, VASP or ABINIT gives the forces and stresses, and our own scripts fit the constants to them. Outside our DFT code they also relax the atoms, and they correct VASP's stress for its cutoff."}, "notes": ["Our DFT code strained the relaxed crystal, in r²SCAN."], "structure": {"cell": {"a": 5.054, "c": 13.879}, "sites": [["Mg", "6c", 0, 0, 0.1454], ["Ti", "6c", 0, 0, 0.356], ["O", "18f", 0.0177, 0.3717, 0.92]], "relaxed_in": "r²SCAN", "starting_structure": "a measured one from the Crystallography Open Database"}, "values": {"bulk_modulus_in_GPa": 179, "shear_modulus_in_GPa": 95, "Young's_modulus_in_GPa": 242}, "notes_on_the_results": {"notes": ["Elastic constants in GPa (atoms relaxed under strains of about 1%, x along a and y in the plane of a and b): C₁₁ = 345, C₁₂ = 145, C₁₃ = 91.5, C₃₃ = 283, C₄₄ = 85.7, C₁₄ = 15.5, C₁₅ = 5.3.", "A polycrystal, by Hill's mean: bulk modulus 179 GPa, shear modulus 95.1 GPa, Young's modulus 242 GPa, Poisson's ratio 0.27."]}, "run_times": {"this_calculation": ["Our DFT code, r²SCAN relaxation in a fixed cell for the elastic constants, 4 runs (10 atoms, 6×6×6 k-mesh): from 14 s (5 steps) to 58 s (6 steps) on 16 vCPUs (AMD EPYC), summing to 1.9 min."]}}